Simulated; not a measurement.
{"formula": "Sc2HfNi9", "space_group": "P6_3/mmc", "property": "electric field gradients and quadrupole couplings", "method": {"name": "r²SCAN", "program": "our DFT code", "known_error": "In our tests on 74 crystals, none a known magnet or with a U, 83 quadrupole couplings lay typically 10% from the measured ones, but small ones can be far off, and in four salts with nearly degenerate d orbitals Fe's Mössbauer splittings were mostly 1.6 to 3 times too large."}, "notes": ["The gradients are for atoms at rest. Vzz is the tensor's principal value of largest size. A coupling is the size of eQVzz/h, for the isotope's tabulated quadrupole moment Q (Stone, IAEA, INDC(NDS)-0833, 2021). A site's number counts its element's sites in the structure's order.", "Spin–orbit coupling is left out, which can move the gradients at and beside Hf. In our tests it moved some heavy elements' by next to nothing, and Bi's in Bi₂Se₃ by over half.", "The gradient at Ni1, Ni2, Ni3 and Ni4 is less sure than the known error says. In our repeats of gradients over 0.3 × 10²¹ V/m² that passed our other checks, our DFT code's and VASP's sizes differed by over a quarter at 17 of 48 sites of Ni and 12 of 44 of Ir, against 4% of all others.", "The gradients are those of the magnetic state, whose order, uneven filling of the orbitals or slight distortion can give a site a gradient or an asymmetry that the structure's symmetry forbids. Where it makes a site's atoms differ, the largest is given. An NQR line leaves out the hyperfine field of that order, which would split it."], "caution": "Some of these results are doubtful; see the notes after them.", "structure": {"cell": {"a": 4.752, "c": 15.704}, "sites": [["Sc", "4f", "1/3", "2/3", 0.0419], ["Hf", "2c", "1/3", "2/3", 0.25], ["Ni", "2a", 0, 0, 0], ["Ni", "2b", 0, 0, 0.25], ["Ni", "2d", "1/3", "2/3", 0.75], ["Ni", "12k", 0.1675, 0.335, 0.625]], "relaxed_in": "r²SCAN", "starting_structure": "a calculated one from the Alexandria database"}, "values": {"sites": {"Sc": {"Vzz_1e21_V_per_m2": 0.17, "asymmetry": 0.0, "Vzz_axis": "along c", "isotope": "45Sc", "quadrupole_coupling_size_MHz": 0.911, "highest_NQR_line_MHz": 0.195}, "Hf": {"Vzz_1e21_V_per_m2": 20.0, "asymmetry": 0.0, "isotope": "177Hf", "quadrupole_coupling_size_MHz": 1628, "highest_NQR_line_MHz": 349}, "Ni1": {"Vzz_1e21_V_per_m2": -1.97, "asymmetry": 0.0, "isotope": "61Ni", "quadrupole_coupling_size_MHz": 7.7, "highest_NQR_line_MHz": 3.85}, "Ni2": {"Vzz_1e21_V_per_m2": 1.5, "asymmetry": 0.0, "isotope": "61Ni", "quadrupole_coupling_size_MHz": 5.87, "highest_NQR_line_MHz": 2.94}, "Ni3": {"Vzz_1e21_V_per_m2": -0.45, "asymmetry": 0.0, "isotope": "61Ni", "quadrupole_coupling_size_MHz": 1.76, "highest_NQR_line_MHz": 0.882}, "Ni4": {"Vzz_1e21_V_per_m2": -3.56, "asymmetry": 0.31, "isotope": "61Ni", "quadrupole_coupling_size_MHz": 13.9, "highest_NQR_line_MHz": 7.08}}}, "ground_state": {"method": "r²SCAN", "program": "our DFT code", "energy_above_hull_meV_per_atom": 32, "magnetic_order": "ferromagnetic", "kind_of_order_is_decided_in_this_method": false}, "notes_on_the_results": {"notes": ["At Hf, Ni1, Ni2, Ni3 and Ni4, a coarser mesh of k-points may change the gradient by up to a quarter, or by 0.04 × 10²¹ V/m² where it is small.", "The remaining notes are on the crystal's structure and ground state.", "The magnetic order is undecided, since the lowest states are too close to rank with confidence. DFT often gives a metal weak moments that the real one lacks, so this one's may not be real."]}, "run_times": {"this_property": ["Our DFT code, r²SCAN single point with electric field gradients, 2 runs (24 atoms, spin-polarised): 3.0 min (484 k-points) and 6.2 min (784 k-points) on 16 vCPUs (Intel Xeon)."]}}